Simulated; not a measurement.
{"formula": "Sr6N3Cl2F", "space_group": "P-3m1", "property": "relaxed structure and formation energy", "method": {"name": "r²SCAN", "program": "dft", "known_error": "On compounds other than oxides and halides in our tests, it missed measured formation enthalpies by 0.06 eV per atom and volumes by 1.6% on average. Its competing phases and elements may have used any of our builds. Put on one zero, their energies agreed within 0.13 meV per atom in nine of ten, but about one magnetic run in fifty ended in another state."}, "notes": ["A learned potential took the relaxation's first steps, and DFT finished it. No distortion of lower symmetry was looked for, except any that an order of spins or orbitals brings, so the crystal may be unstable against one.", "The hull is built from a list of measured and predicted phases of these elements, in the same method. Most of those were relaxed by a learned potential and then loosely by DFT, which in a few left the potential's cell as it was.", "A label such as Sr1 counts that element's sites, in the structure's order.", "Our list of phases has no other structure of this formula, so none was compared.", "The gap in r²SCAN is typically 20 to 30% too narrow, by our tests."], "structure": {"cell": {"a": 3.851, "c": 20.164}, "sites": [["Sr", "2c", 0, 0, 0.284], ["Sr", "2d", "1/3", "2/3", 0.0669], ["Sr", "2d", "1/3", "2/3", 0.5822], ["N", "1a", 0, 0, 0], ["N", "2d", "1/3", "2/3", 0.3508], ["Cl", "2d", "1/3", "2/3", 0.8245], ["F", "1b", 0, 0, 0.5]], "relaxed_in": "r²SCAN", "before_relaxation": {"source": "a calculated one, made by putting other elements into a structure from the Materials Project or the Crystallography Open Database and relaxing it with the learned potential PET-OMat", "space_group": "P-3m1", "cell": {"a": 3.874, "c": 20.434}, "sites": [["Sr", "2c", 0, 0, 0.2834], ["Sr", "2d", "1/3", "2/3", 0.0665], ["Sr", "2d", "1/3", "2/3", 0.5838], ["N", "1a", 0, 0, 0], ["N", "2d", "1/3", "2/3", 0.3499], ["Cl", "2d", "1/3", "2/3", 0.8252], ["F", "1b", 0, 0, 0.5]]}}, "values": {"formation_energy_eV_per_atom": -1.808, "energy_above_hull_meV_per_atom": 3, "cohesive_energy_eV_per_atom": 4.19, "band_gap_eV": 2.16, "gap_is_direct": false, "least_direct_gap_eV": 2.21, "density_g_per_cm3": 4.22, "volume_Å3_per_atom": 21.58, "magnetic_order": "none", "dimensions_of_bonding": 3, "is_polar": false, "nearest_neighbours_Å": {"Sr–N": 2.6, "Sr–F": 2.77, "Sr–Cl": 3.12}, "neighbours": {"Sr1 and Sr2": "3 N at 2.60 Å and 3 Cl at 3.12 Å [SrN₃Cl₃ octahedron, angles 76 to 96°]", "Sr3": "3 N at 2.60 Å and 3 F at 2.77 Å [SrN₃F₃ octahedron, angles 88 to 96°]", "N1 and N2": "6 Sr at 2.60 Å", "Cl": "6 Sr at 3.12 Å", "F": "6 Sr at 2.77 Å"}, "shortest_distances_of_other_pairs_Å": {"Sr–Sr": 3.5}, "lowest_mixture_of_other_formulas": [{"formula": "Sr2NCl", "space_group": "R-3m", "share_of_atoms": 0.667, "formation_energy_eV_per_atom": -1.68, "structure_is_from": "the Materials Project"}, {"formula": "Sr2NF", "space_group": "R-3m", "share_of_atoms": 0.333, "formation_energy_eV_per_atom": -2.072, "structure_is_by_analogy": true}], "energy_above_that_mixture_meV_per_atom": 3}, "notes_on_the_results": {"notes": ["Through their 3 N and 3 Cl, Sr1 and Sr2 each share edges with 12 Sr, and corners with 6 Sr (Sr–N/Cl–Sr 180°). Through its 3 N and 3 F, Sr3 shares edges with 12 Sr, and corners with 6 Sr (Sr–N/F–Sr 180°).", "The formation energy is relative to fcc Sr (ferromagnetic in r²SCAN, unlike the real metal; the moments lower that metal by about 8 meV per Sr atom), N₂ molecules, Cl₂ molecules and F₂ molecules.", "No moments survive from a start with parallel spins.", "The band gap is indirect, from M to Γ. The least direct gap lies at M."]}, "run_times": {"relaxation_and_ground_state": ["The learned potential PET-MAD, first guess at the structure, which DFT may not use (12 atoms): 9 s on 4 vCPUs (AMD EPYC).", "r²SCAN single point (12 atoms, 36 k-points, spin-polarised): 10 s on 4 vCPUs (Intel Xeon 6975P-C).", "r²SCAN single point (12 atoms, 200 k-points): 2 s on one H100 GPU.", "r²SCAN relaxation (12 atoms, 36 k-points, 5 steps): 19 s on 4 vCPUs (Intel Xeon Platinum 8124M).", "r²SCAN single point with band energies, 2 runs (12 atoms, 36 k-points, bands at 42 k-points): 11 to 12 s each on 4 vCPUs (AMD EPYC).", "Together these used 4.1 vCPU-minutes and 2 s of an H100."]}}